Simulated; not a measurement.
{"formula": "CaCeReH6", "space_group": "F-43m", "property": "magnetic ordering temperature, exchange couplings and magnons", "method": {"name": "r²SCAN fit to collinear orders' energies, with a classical Monte Carlo", "program": "The DFT code and UppASD 6.0.2", "known_error": "Our tests had too few crystals with such spins to give its error."}, "notes": ["These values belong to the calculated collinear order, which may well not be the real one, and another order would have others.", "The couplings are from the energies of collinear orders, with the relaxed crystal held. 12 runs were made, in cells of up to 36 atoms. The k-meshes have 48 to 108 points.", "The Curie–Weiss temperature is much rougher than an ordering temperature, and can have the wrong sign where couplings compete.", "With the same couplings, quantum spins S would have mean-field and Curie–Weiss temperatures (S + 1)/S times as large as these classical ones.", "The remaining notes are on the crystal's structure and ground state.", "r²SCAN leaves the 4f electron of trivalent Ce at the Fermi level, which can make an insulator a metal. A partly filled 4f shell has several states in r²SCAN, and a calculation can end in one that is up to 0.1 eV per atom above the lowest.", "r²SCAN can choose the wrong magnetic order, or give one to a crystal that really has none."], "caution": "The crystal's structure or ground state is in some doubt; see the notes after the results.", "structure": {"cell": {"a": 7.355}, "sites": [["Ca", "4a", 0, 0, 0], ["Ce", "4b", 0.5, 0.5, 0.5], ["Re", "4c", 0.25, 0.25, 0.25], ["H", "24g", 0.0088, 0.25, 0.25]], "relaxed_in": "r²SCAN", "starting_structure": "a calculated one, made by putting other elements into a structure from the Materials Project or the Crystallography Open Database and relaxing it with the learned potential PET-OMat"}, "values": {"curie_temperature_K": null}, "ground_state": {"method": "r²SCAN", "program": "dft", "energy_above_hull_meV_per_atom": 0, "magnetic_order": "ferromagnetic", "kind_of_order_is_decided_in_this_method": false}, "notes_on_the_results": {"notes": ["Because of the f moments of Ce, none of the figures below is given as a value.", "They are fitted to E = −Σ J e·e over pairs of unit vectors, so a positive J favours parallel spins. There are 3 couplings, out to 9.0 Å, which take in those of longer bonds. Of the couplings, 1 is too small to tell from none, and taken as none. The fit misses the energies by 0.01 meV per spin, where those energies span 1.3 meV per spin. The spins are Ce 1.0 μB, by the orders' net moments. Spin–orbit coupling is left out, and the functional describes the f moments of Ce badly, so what follows may be far from the truth.", "The chief couplings in meV, each with the first atom's number of such neighbours: Ce–Ce +0.16 (12 at 5.20 Å), 0.00 (6 at 7.36 Å).", "All of one atom's couplings add up to: Ce +1.89 meV.", "In the model this order is stable against every small turn, so no spiral, canting or other order lies lower.", "In a classical Monte Carlo (UppASD) it orders at 5.9 K, against 7.3 K in mean field. The Curie–Weiss temperature is +7.3 K for these classical spins.", "Magnons, by UppASD's linear spin-wave theory without anisotropy: their band is 5.0 meV wide, and the stiffness D of ħω = Dq² is 17 meV Å². That is an exchange stiffness A of 0.07 pJ/m.", "The remaining notes are on the crystal's structure and ground state.", "The magnetic order is undecided, since the lowest states are too close to rank with confidence.", "Beside the open 4f shell of trivalent Ce, the gap in r²SCAN usually opens at the 4f levels, and one of this size was typically a third of HSE06's in our tests."]}, "run_times": {"this_property": ["r²SCAN single point, 4 runs (18 atoms, spin-polarised): from 17 s to 25 s (both of those: 108 k-points) on 4 vCPUs (Intel Xeon), summing to 76 s.", "r²SCAN single point, 8 runs (36 atoms, spin-polarised): from 7 s (50 k-points) to 52 s (75 k-points) on 16 vCPUs, summing to 2.6 min.", "UppASD, classical Heisenberg Monte Carlo temperature scan with the model's ground state and spin waves (1 spin and 9 couplings per cell, supercells of some thousands of spins): 14 s on 16 vCPUs (Intel Xeon).", "Together these used 51 vCPU-minutes."]}}